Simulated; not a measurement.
{"formula": "SnVF2", "space_group": "C2/m", "property": "lattice thermal conductivity", "of": {"temperature_K": 300}, "method": {"name": "harmonic phonons by finite displacements in r²SCAN+U+rVV10", "program": "Our DFT code for the forces and phonopy 4.13 for the interpolation, with our own scripts for the force constants and sums", "known_error": "In our tests of r²SCAN, 11 of 136 crystals with a measured structure had an imaginary mode, and in 7 crystals whose lowest mode was at 20i to 73i cm⁻¹, VASP's lay within 9 cm⁻¹ of it."}, "notes": ["The electrons are smeared by 0.15 eV, which weakens any anomaly that comes from the Fermi surface.", "r²SCAN can invent an imaginary mode in a magnetic metal: in our test it gave a stable ferromagnet (hcp Co) a large one, in two programs.", "The k-points can move a metal's low modes far: in our tests a denser mesh raised one by half in one metal, and made a large imaginary one real in another.", "Wavevectors q are in the reciprocal axes of the conventional cell.", "The values leave out spin–orbit coupling.", "The remaining notes are on the crystal's structure and ground state.", "A non-collinear magnetic order, of which none was calculated, may be lower.", "r²SCAN+U+rVV10 can choose the wrong magnetic order, or give one to a crystal that really has none.", "With a U, an order of the d orbitals can distort a crystal far more than it really does."], "caution": "Some of these results are doubtful; see the notes after them.", "structure": {"cell": {"a": 5.451, "b": 3.22, "c": 8.767, "beta": 102.74}, "sites": [["Sn", "2a", 0, 0, 0], ["V", "2d", 0, 0.5, 0.5], ["F", "4i", 0.2036, 0, 0.6148]], "relaxed_in": "r²SCAN+U+rVV10 (U = 1 eV on V)", "starting_structure": "a calculated one from the Alexandria database"}, "values": {"conductivity_W_per_m_K": null}, "ground_state": {"method": "r²SCAN+U+rVV10", "program": "our DFT code", "energy_above_hull_meV_per_atom": 268, "magnetic_order": "antiferromagnetic"}, "notes_on_the_results": {"notes": ["No conductivity was calculated, since the Boltzmann equation needs every phonon to be real.", "The imaginary modes weren't calculated again with more k-points, although too few can make one where the bands are steep.", "There are imaginary modes at 4 of the 12 wavevectors that were calculated. The lowest calculated mode is 29i cm⁻¹ at q = (1/2, 1/2, 0). It has 100% of its kinetic energy on Sn. Sn moves furthest. So the crystal, as calculated, would distort at 0 K, unless zero-point motion prevents it. Heat can make such a structure stable, which harmonic phonons can't show.", "Its d or f orbitals are ordered, and how its modes split depends on which of their states the search found.", "The remaining notes are on the crystal's structure and ground state.", "The crystal's relaxation began in space group R-3m with 4 atoms in the primitive cell, and didn't keep that symmetry.", "The crystal comes out as a metal with its U, which suits insulators: a U favours moments, and an order of charges or orbitals that would open a gap can be missed."]}, "run_times": {"this_property": ["Our DFT code, r²SCAN+U+rVV10 single point, 70 runs (spin-polarised): from 21 s (8 atoms, 972 k-points) to 12 min (48 atoms, 162 k-points) on 16 vCPUs, summing to 3.7 h.", "Our DFT code, r²SCAN+U+rVV10 single point, 3 runs (48 atoms, 162 k-points, spin-polarised): 3.2 to 4.8 min each on 32 vCPUs (Intel Xeon), summing to 11 min.", "phonopy, phonon spectrum and thermal properties from given force constants (4 atoms): 1 s on 4 vCPUs (Intel Xeon).", "phonopy, phonon density of states from given force constants (4 atoms): 1 s on 4 vCPUs (Intel Xeon).", "Together these used 65 vCPU-hours."]}}